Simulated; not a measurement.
{"material": "amorphous Nb₀.₆Si₀.₄O₁.₄N₀.₆ on GaN", "family": "amorphous insulators on GaN and silicon carbide", "design": {"channel": "GaN", "host": "Nb", "guest": "Si", "share": 0.4, "nitrogen": 0.3}, "what": "one cell of amorphous Nb₀.₆Si₀.₄O₁.₄N₀.₆", "formula": "Nb21N21O49Si14", "method": "Quenched from the melt with the learned potential PET-MAD, which also gave the vibrations, and relaxed with its cell in r²SCAN (our DFT code). The gap with vibrations is from one snapshot, so its difference from the gap at rest is noisy. A gap is at Γ. It passes over one filled level for every 20 anions, and up to as many empty ones that are spread over fewer than ten atoms. The optical permittivity is from r²SCAN in VASP.", "check_against_measurements": {"summary": "Barriers for holes were compared with 18 photoemission values from three groups, mostly of simple oxides on GaN. A change of insulator within one group's values was 0.63 eV off, against 1.03 eV for predicting no change, but among the metal oxides alone it was hardly better than predicting no change. Barriers for electrons failed the same check (1.6 eV off, no better than no change), and oxynitrides, the interface's own dipole and the other properties are unchecked.", "properties": {"barrier for holes": {"bar": "missed, with an error in a change of 0.63 eV, where 0.5 was allowed and predicting no change gives 1.03", "least_change_taken_as_resolved": "0.65 eV"}}, "failed": {"barrier for electrons": "an error in a change of 1.63 eV, against a bar of 0.50 and 1.60 for predicting no change"}}, "known_limit": "Against 12 measured cases on GaN and SiC, ten of this method's conduction edges were within about 0.8 eV, as often high as low. MgO's was about 3 eV too low, and that of an oxide of Al and Ti 1.5 eV too high. So a change in the barrier for electrons between insulators was no better than predicting none.", "caveats": ["By our own rule, a cell is partly crystallised if its cations' strongest Bragg peak is over half a perfect crystal's. Glassy ones have 0.15 to 0.4 of it, and some lie between.", "The hybrid's gaps of these glasses can miss those of real films by about 2 eV either way. Silica's is 9.9 eV against a measured 8.9 (Afanas'ev and Stesmans, 2000), and MgO's barriers on GaN are 2.3 eV for holes and 0.1 for electrons, against a measured 1.2 and 2.8 (Supardan and colleagues, 2019)."], "quench_ps": 14.1, "partly_crystallised": false, "gap_ev": {"r2scan": 2.6, "hse06": 3.394, "dielectric_dependent_pbe0": 3.896, "dielectric_dependent_pbe0_with_vibrations": 3.613}, "cations": {"Nb": {"anions_around": 5.667, "median_bond_angstrom": 1.985}, "Si": {"anions_around": 4.0, "median_bond_angstrom": 1.641}}, "largest_force_left_ev_angstrom": 0.317, "structure_from_learned_potential": {"lattice_angstrom": [[11.582, 0.0, 0.0], [0.0, 11.582, 0.0], [0.0, 0.0, 11.582]], "sites_fractional": [["Nb", 0.5773, 0.9848, 0.8946], ["N", 0.2421, 0.3702, 0.5453], ["Nb", 0.3949, 0.6889, 0.4928], ["Si", 0.6359, 0.6928, 0.2167], ["Nb", 0.154, 0.7558, 0.6514], ["O", 0.0004, 0.232, 0.1634], ["O", 0.5304, 0.9007, 0.7526], ["Si", 0.023, 0.8904, 0.0124], ["Si", 0.1875, 0.8351, 0.3559], ["O", 0.431, 0.6236, 0.6673], ["Si", 0.4934, 0.7616, 0.0827], ["O", 0.588, 0.4597, 0.8228], ["N", 0.3581, 0.2774, 0.3567], ["O", 0.1766, 0.9284, 0.4636], ["O", 0.9747, 0.5019, 0.5432], ["N", 0.9795, 0.6149, 0.1377], ["O", 0.7856, 0.2009, 0.2255], ["Nb", 0.5608, 0.968, 0.2736], ["N", 0.5353, 0.8046, 0.2191], ["N", 0.9737, 0.0247, 0.2837], ["O", 0.3122, 0.8517, 0.8611], ["Nb", 0.2301, 0.3015, 0.6827], ["N", 0.205, 0.6475, 0.5301], ["Nb", 0.306, 0.1226, 0.9756], ["Nb", 0.9304, 0.7279, 0.2348], ["O", 0.4056, 0.0184, 0.3289], ["Si", 0.8823, 0.8143, 0.5764], ["O", 0.3969, 0.5359, 0.4337], ["O", 0.8979, 0.8957, 0.4633], ["N", 0.5862, 0.6433, 0.0848], ["O", 0.8643, 0.4095, 0.1874], ["N", 0.7843, 0.5277, 0.9596], ["O", 0.705, 0.9933, 0.1658], ["N", 0.0506, 0.0265, 0.0678], ["Nb", 0.3212, 0.4216, 0.0649], ["N", 0.8948, 0.2982, 0.6154], ["O", 0.636, 0.9604, 0.3997], ["Si", 0.8983, 0.2847, 0.2432], ["Nb", 0.4192, 0.7851, 0.7577], ["O", 0.4712, 0.6763, 0.8672], ["O", 0.354, 0.7516, 0.0642], ["O", 0.7668, 0.7361, 0.5571], ["Nb", 0.6149, 0.4885, 0.9986], ["Nb", 0.0099, 0.1965, 0.9926], ["O", 0.838, 0.5045, 0.729], ["Nb", 0.9196, 0.489, 0.0552], ["O", 0.8209, 0.7186, 0.8226], ["N", 0.5312, 0.1401, 0.1928], ["Nb", 0.147, 0.5101, 0.8371], ["O", 0.1376, 0.4885, 0.3599], ["O", 0.748, 0.4792, 0.5277], ["O", 0.8522, 0.1204, 0.0259], ["O", 0.179, 0.9105, 0.2376], ["Si", 0.1063, 0.0278, 0.2084], ["Si", 0.9287, 0.0251, 0.4237], ["O", 0.3377, 0.8095, 0.6144], ["N", 0.1676, 0.1752, 0.9218], ["N", 0.4399, 0.4877, 0.9808], ["O", 0.1382, 0.9275, 0.6902], ["O", 0.5275, 0.8763, 0.9999], ["Si", 0.917, 0.2178, 0.4925], ["O", 0.195, 0.4974, 0.9979], ["O", 0.6295, 0.1226, 0.9585], ["N", 0.0828, 0.3864, 0.743], ["Si", 0.8549, 0.5846, 0.8415], ["Nb", 0.3655, 0.1587, 0.2568], ["N", 0.071, 0.7425, 0.3411], ["O", 0.0105, 0.3655, 0.9973], ["O", 0.2852, 0.1411, 0.6205], ["O", 0.3478, 0.2489, 0.08], ["O", 0.823, 0.1175, 0.4527], ["Nb", 0.2862, 0.4239, 0.3932], ["N", 0.1908, 0.6526, 0.7748], ["Nb", 0.8656, 0.0129, 0.1502], ["Nb", 0.0663, 0.6094, 0.4544], ["O", 0.9595, 0.8915, 0.8873], ["Nb", 0.1592, 0.0468, 0.5849], ["N", 0.6308, 0.3532, 0.0816], ["Nb", 0.4409, 0.5188, 0.8027], ["O", 0.73, 0.9261, 0.8713], ["N", 0.0254, 0.1111, 0.4987], ["O", 0.9879, 0.5697, 0.8886], ["Si", 0.9908, 0.2708, 0.7283], ["O", 0.0927, 0.1804, 0.6899], ["O", 0.9289, 0.302, 0.3789], ["Si", 0.8417, 0.858, 0.8198], ["O", 0.1384, 0.8112, 0.0024], ["O", 0.327, 0.4651, 0.2123], ["O", 0.2024, 0.1287, 0.2227], ["N", 0.3067, 0.4179, 0.7892], ["O", 0.5521, 0.7012, 0.4819], ["O", 0.7613, 0.7495, 0.2324], ["N", 0.9222, 0.853, 0.114], ["Nb", 0.6586, 0.1928, 0.1101], ["O", 0.3163, 0.775, 0.3737], ["O", 0.8583, 0.8968, 0.6871], ["Nb", 0.7224, 0.6197, 0.4508], ["O", 0.9331, 0.2193, 0.8441], ["O", 0.8691, 0.631, 0.3805], ["N", 0.0025, 0.7324, 0.5947], ["Si", 0.8653, 0.4458, 0.6047], ["O", 0.6378, 0.5886, 0.312], ["O", 0.4253, 0.0831, 0.8738], ["Si", 0.273, 0.8437, 0.9966], ["O", 0.2955, 0.9745, 0.0456]]}, "structure_after_r2scan": {"lattice_angstrom": [[11.305, 0.819, 0.048], [0.819, 11.176, 0.091], [0.048, 0.091, 11.67]], "sites_fractional": [["Nb", 0.5441, 0.9986, 0.8596], ["N", 0.3122, 0.3635, 0.6122], ["Nb", 0.403, 0.6659, 0.4915], ["Si", 0.6432, 0.6762, 0.1941], ["Nb", 0.1933, 0.7261, 0.6743], ["O", 0.9354, 0.2226, 0.1625], ["O", 0.5402, 0.8988, 0.7229], ["Si", 0.0213, 0.9056, 0.0089], ["Si", 0.1983, 0.8223, 0.3422], ["O", 0.416, 0.5888, 0.6751], ["Si", 0.4979, 0.776, 0.0622], ["O", 0.5681, 0.4164, 0.8082], ["N", 0.3644, 0.2646, 0.3743], ["O", 0.1819, 0.9185, 0.4478], ["O", 0.975, 0.5142, 0.532], ["N", 0.0087, 0.6009, 0.1418], ["O", 0.7277, 0.2307, 0.2364], ["Nb", 0.5728, 0.9468, 0.292], ["N", 0.5592, 0.8226, 0.1863], ["N", 0.9815, 0.0304, 0.2929], ["O", 0.3341, 0.8035, 0.8252], ["Nb", 0.2527, 0.2543, 0.7079], ["N", 0.2368, 0.6225, 0.5356], ["Nb", 0.3212, 0.167, 0.9525], ["Nb", 0.9443, 0.7267, 0.2279], ["O", 0.4097, 0.0006, 0.3415], ["Si", 0.9059, 0.8229, 0.5914], ["O", 0.4436, 0.505, 0.4437], ["O", 0.917, 0.8988, 0.4731], ["N", 0.569, 0.6328, 0.0783], ["O", 0.8148, 0.4363, 0.1896], ["N", 0.7643, 0.5433, 0.9453], ["O", 0.7438, 0.9714, 0.2501], ["N", 0.0402, 0.0401, 0.0722], ["Nb", 0.3633, 0.4295, 0.0723], ["N", 0.898, 0.3168, 0.6176], ["O", 0.6389, 0.8526, 0.4114], ["Si", 0.841, 0.3028, 0.2485], ["Nb", 0.4808, 0.752, 0.7233], ["O", 0.5698, 0.6592, 0.8257], ["O", 0.3569, 0.7794, 0.0521], ["O", 0.793, 0.7507, 0.5816], ["Nb", 0.5938, 0.501, 0.9527], ["Nb", 0.9976, 0.2138, 0.9944], ["O", 0.8448, 0.5381, 0.7253], ["Nb", 0.884, 0.5257, 0.0751], ["O", 0.8068, 0.7596, 0.8305], ["N", 0.5306, 0.1155, 0.2068], ["Nb", 0.1215, 0.4855, 0.8725], ["O", 0.1643, 0.4654, 0.3944], ["O", 0.7456, 0.5208, 0.5262], ["O", 0.7743, 0.1239, 0.0422], ["O", 0.1894, 0.8999, 0.2224], ["Si", 0.1075, 0.032, 0.2088], ["Si", 0.9343, 0.0311, 0.4309], ["O", 0.338, 0.7944, 0.6049], ["N", 0.1553, 0.2029, 0.9494], ["N", 0.41, 0.5334, 0.9383], ["O", 0.1422, 0.9055, 0.689], ["O", 0.5357, 0.8688, 0.961], ["Si", 0.9036, 0.232, 0.4955], ["O", 0.2038, 0.4629, 0.0143], ["O", 0.5318, 0.1268, 0.9731], ["N", 0.0943, 0.3673, 0.7542], ["Si", 0.8379, 0.6136, 0.8416], ["Nb", 0.3605, 0.1506, 0.2644], ["N", 0.0871, 0.7313, 0.3413], ["O", 0.9826, 0.3844, 0.0158], ["O", 0.2896, 0.1118, 0.5965], ["O", 0.3463, 0.2489, 0.098], ["O", 0.8155, 0.1304, 0.4638], ["Nb", 0.3165, 0.4095, 0.4503], ["N", 0.2048, 0.5883, 0.7896], ["Nb", 0.86, 0.0356, 0.1706], ["Nb", 0.0838, 0.6136, 0.4683], ["O", 0.9363, 0.931, 0.8984], ["Nb", 0.1643, 0.0248, 0.5788], ["N", 0.5635, 0.3667, 0.0565], ["Nb", 0.4023, 0.4651, 0.7894], ["O", 0.711, 0.9925, 0.8418], ["N", 0.025, 0.117, 0.5014], ["O", 0.9724, 0.5925, 0.9012], ["Si", 0.9954, 0.2674, 0.7306], ["O", 0.1012, 0.1552, 0.7021], ["O", 0.8909, 0.3162, 0.3778], ["Si", 0.8314, 0.8992, 0.8178], ["O", 0.1461, 0.832, 0.9649], ["O", 0.356, 0.4941, 0.2053], ["O", 0.1935, 0.131, 0.2326], ["N", 0.3291, 0.3167, 0.8462], ["O", 0.5505, 0.7043, 0.5561], ["O", 0.7828, 0.6763, 0.1578], ["N", 0.9336, 0.8628, 0.1183], ["Nb", 0.6196, 0.201, 0.1003], ["O", 0.3344, 0.7486, 0.3593], ["O", 0.8771, 0.923, 0.6895], ["Nb", 0.7164, 0.6805, 0.4585], ["O", 0.925, 0.2282, 0.8456], ["O", 0.8588, 0.6803, 0.3714], ["N", 0.035, 0.7253, 0.6114], ["Si", 0.864, 0.474, 0.6013], ["O", 0.633, 0.6273, 0.3238], ["O", 0.3979, 0.0959, 0.8045], ["Si", 0.2838, 0.8553, 0.9496], ["O", 0.303, 0.9951, 0.977]]}, "run_times": ["r²SCAN and HSE06 on the channel's crystal in our DFT code (4 atoms): 11 s on 16 vCPUs (Intel Xeon).", "melt, quench and vibrations of the glass with PET-MAD, 6 runs (105 atoms): 771 to 2,926 s each on 4 vCPUs (AMD EPYC, Intel Xeon).", "r²SCAN relaxation of the glass in our DFT code, 6 runs (105 atoms): 146 to 592 s each on 16 vCPUs (AMD EPYC, Intel Xeon).", "levels of the glass in our DFT code, once with HSE06 and twice with dielectric-dependent PBE0, 6 runs (105 atoms): 245 to 560 s each on 16 vCPUs (AMD EPYC, Intel Xeon).", "melt and quench of the insulator on the channel with PET-MAD, 10 runs (290 atoms): 777 to 7,486 s each on 16 vCPUs (AMD EPYC, Intel Xeon).", "r²SCAN relaxation of the stack in our DFT code, 10 runs (380 atoms): 376 to 1,000 s each on 16 vCPUs (AMD EPYC, Intel Xeon)."]}